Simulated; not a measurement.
{"formula": "Rb2TeSe4", "space_group": "C2/m", "property": "electric field gradients and quadrupole couplings", "method": {"name": "r²SCAN+rVV10", "program": "dft", "known_error": "In our tests on 74 crystals, 83 quadrupole couplings of various elements lay typically 10% from the measured ones, and within 25% four times in five, though small ones can be far off."}, "notes": ["The gradients are for atoms at rest. Vzz is the tensor's principal value of largest size. A coupling is the size of eQVzz/h, for the isotope's tabulated quadrupole moment Q (Stone, IAEA, INDC(NDS)-0833, 2021).", "Spin–orbit coupling is left out, which can move the gradients at and beside Te. In our tests it moved some heavy elements' by next to nothing, and Bi's in Bi₂Se₃ by over half.", "The remaining notes are on the crystal's structure and ground state.", "Without spin–orbit coupling, a narrow gap in r²SCAN+rVV10 of a compound of Sb, Te, Hg or Tl can be too wide as well as too narrow."], "values": {"sites": {"Rb": {"Vzz_1e21_V_per_m2": -2.42, "asymmetry": 0.47, "Vzz_axis": "along a", "isotope": "87Rb", "quadrupole_coupling_size_MHz": 7.81, "highest_NQR_line_MHz": 4.04}, "Te": {"Vzz_1e21_V_per_m2": -104, "asymmetry": 0.05}, "Se": {"Vzz_1e21_V_per_m2": 49.0, "asymmetry": 0.78}}}, "structure": {"cell": {"a": 10.995, "b": 8.561, "c": 5.283, "beta": 116.24}, "sites": [["Rb", "4i", 0.3235, 0, 0.6662], ["Te", "2a", 0, 0, 0], ["Se", "8j", 0.0849, 0.2373, 0.7381]], "relaxed_in": "r²SCAN+rVV10", "starting_structure": "a calculated one from the Materials Project"}, "ground_state": {"method": "r²SCAN+rVV10", "program": "dft", "energy_above_hull_meV_per_atom": 0, "magnetic_order": "none"}, "run_times": {"this_property": ["r²SCAN+rVV10 single point with electric field gradients (7 atoms, 180 k-points): 16 s on 4 vCPUs (AMD EPYC)."]}}